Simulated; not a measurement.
{"formula": "ZrNb3V8", "space_group": "P3m1", "property": "electric field gradients and quadrupole couplings", "method": {"name": "r²SCAN", "program": "dft", "known_error": "In our tests on 74 crystals, 83 quadrupole couplings of various elements lay typically 10% from the measured ones, and within 25% four times in five, though small ones can be far off."}, "notes": ["The gradients are for atoms at rest. Vzz is the tensor's principal value of largest size. A coupling is the size of eQVzz/h, for the isotope's tabulated quadrupole moment Q (Stone, IAEA, INDC(NDS)-0833, 2021). A site's number counts its element's sites in the structure's order."], "caution": "Some of these results are doubtful; see the notes after them.", "structure": {"cell": {"a": 5.115, "c": 8.152}, "sites": [["Zr", "1a", 0, 0, 0], ["Nb", "1a", 0, 0, 0.3797], ["Nb", "1b", "1/3", "2/3", 0.4998], ["Nb", "1b", "1/3", "2/3", 0.8717], ["V", "1c", "2/3", "1/3", 0.438], ["V", "1c", "2/3", "1/3", 0.9368], ["V", "3d", 0.4971, 0.5029, 0.192], ["V", "3d", 0.8355, 0.1645, 0.6827]], "relaxed_in": "r²SCAN", "starting_structure": "a calculated one from the Open Quantum Materials Database"}, "values": {"sites": {"Zr": {"Vzz_1e21_V_per_m2": 1.93, "asymmetry": 0.0, "isotope": "91Zr", "quadrupole_coupling_size_MHz": 8.2, "highest_NQR_line_MHz": 2.46}, "Nb1": {"Vzz_1e21_V_per_m2": 3.34, "asymmetry": 0.0, "Vzz_axis": "along c (towards a neighbouring Zr)", "isotope": "93Nb", "quadrupole_coupling_size_MHz": 25.8, "highest_NQR_line_MHz": 4.31}, "Nb2": {"Vzz_1e21_V_per_m2": 2.03, "asymmetry": 0.0, "Vzz_axis": "along c (towards a neighbouring Nb)", "isotope": "93Nb", "quadrupole_coupling_size_MHz": 15.7, "highest_NQR_line_MHz": 2.62}, "Nb3": {"Vzz_1e21_V_per_m2": 1.0, "asymmetry": 0.0, "Vzz_axis": "along c (towards a neighbouring Nb)", "isotope": "93Nb", "quadrupole_coupling_size_MHz": 7.75, "highest_NQR_line_MHz": 1.29}, "V1": {"Vzz_1e21_V_per_m2": 5.39, "asymmetry": 0.0, "isotope": "51V", "quadrupole_coupling_size_MHz": 6.78, "highest_NQR_line_MHz": 1.45}, "V2": {"Vzz_1e21_V_per_m2": 2.45, "asymmetry": 0.0, "isotope": "51V", "quadrupole_coupling_size_MHz": 3.09, "highest_NQR_line_MHz": 0.661}, "V3": {"Vzz_1e21_V_per_m2": 1.17, "asymmetry": 0.94, "isotope": "51V", "quadrupole_coupling_size_MHz": 1.47, "highest_NQR_line_MHz": 0.284}, "V4": {"Vzz_1e21_V_per_m2": -2.17, "asymmetry": 0.52, "isotope": "51V", "quadrupole_coupling_size_MHz": 2.73, "highest_NQR_line_MHz": 0.569}}}, "ground_state": {"method": "r²SCAN", "program": "dft", "energy_above_hull_meV_per_atom": 23, "magnetic_order": "none"}, "notes_on_the_results": {"notes": ["By Löwdin's projections, Nb1's d orbitals hold 4.38 electrons, and dxy + dx²−y² − (dxz + dyz)/2 − dz² is −0.03, with z along the axis of Vzz; Nb2's d orbitals hold 4.36 electrons, and dxy + dx²−y² − (dxz + dyz)/2 − dz² is −0.02, with z along the axis of Vzz; Nb3's d orbitals hold 4.39 electrons, and dxy + dx²−y² − (dxz + dyz)/2 − dz² is +0.05, with z along the axis of Vzz. These counts move charge from anions to cations, so they compare only between sites with like neighbours, and to about 0.03 electron. A positive imbalance makes Vzz more positive, but uneven p orbitals, which aren't counted, often outweigh it.", "At Zr, V1, V2, V3 and V4, a coarser mesh of k-points may change the gradient by up to a quarter, or by 0.04 × 10²¹ V/m² where it is small.", "Where the asymmetry is near 1, Vzz's sign and axis say little."]}, "run_times": {"this_property": ["r²SCAN single point with electric field gradients (12 atoms, 1,176 k-points): 23 s on 16 vCPUs (AMD EPYC).", "r²SCAN single point with electric field gradients (12 atoms, 576 k-points): 38 s on 4 vCPUs (AMD EPYC).", "r²SCAN single point (12 atoms, 576 k-points): 62 s on 4 vCPUs (AMD EPYC).", "Together these used 13 vCPU-minutes."]}}